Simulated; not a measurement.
{"subject": "A step of wet etching: the Ta–N bond of TaO(OH)₂–NHTaO(OH)₂, attacked in water by water, with 3 further water molecules", "context": "The cluster is a free molecule that stands for one site of the oxidised surface of a nitride of Ta, with no lattice to hold it. A metal starts with at most four neighbours here, fewer than it has in many solids, and so may react far more easily than its film. Its levels include its uptake of water, which is taken to be fast, so they aren't like for like with a nonmetal's. It can take up only the case's own few waters, which it shares with any second metal, so it may still have too few. The etchant is met in rinses and every aqueous bath. Clusters and etchants are crossed systematically, so this needn't be a workable etch, and one step's rate isn't a film's etch rate.", "cluster_smiles": "[O]=[Ta]([OH])([OH])[NH:2][Ta:1](=[O])([OH])[OH]", "etchant_smiles": "[OH2:3]", "numbered_atoms": "1 is the centre, 2 leaves it, and 3 or an atom like it attacks. Protons on N, O, S and halogens are free to move, so the names are of the starting forms.", "total_charge": 0, "method": {"search": "A learned potential (OrbMol-v2), with a correction for the solvent that we fitted to DFT, searched at random for the complexes, intermediates and saddles, with protons passing directly or by way of the other molecules. It kept only paths on which the named etchant breaks the named bond, though a water may bind the centre too, and which leave the cluster's other bonds whole. So an attack by another of the molecules, on another bond or on a capping group may be faster. It also left out structures with a further bridge to a metal, which can be much lower. Most of that search ran on a quicker network that we taught to copy the potential, which then refined the lowest. A second search tried more of the waters on each metal, and other ways of sharing them and their protons, at the minima and saddles of the likelier paths, and a third did so again at those that then seemed to decide the barrier. DFT converged those that seemed clearly lower, and ωB97M-V chose among them. B3LYP-D4 binds each of a metal's ligands about 10 kJ/mol more weakly than ωB97M-V. That, and its liking for H₃O⁺, were then allowed for in choosing those forms, the paths and the side wells. All structures are closed shells, so no path by way of radicals, or of the solid's own electrons and holes, was searched.", "structures_and_vibrations": "B3LYP-D4 in PySCF, in a C-PCM continuum of water with SMD's radii (but at least 2 Å for metals), then converged the lowest candidates, followed each saddle downhill to both its ends by relaxations in short steps, and gave the vibrations, by differences of its forces. Its basis is def2-SVP on H to F, and def2-TZVP on heavier atoms without the main groups' f functions, with diffuse functions on N, chalcogens and halogens. Every structure, vibration and energy here is from DFT or beyond. ", "energies": "Final energies are single points by PySCF, in the def2-TZVPD basis with density fitting, in SMD's continuum of water at 25 °C, with SMD18's radii for Br and I and at least 2 Å for each metal. Elements past Kr have def2's scalar-relativistic core potentials, and there is no other relativity, no spin–orbit coupling and no counterpoise correction. The second continuum is C-PCM, with 1.2 times the van der Waals radii (1.32 Å for H, and at least 2.4 Å for metals) and no surface tensions. The values in a vacuum are on the same structures. There most ions with two or more negative charges don't bind their last electrons, which only the basis holds in. CCSD(T) is a composite estimate of its basis limit in a vacuum, with ωB97M-V's solvation energy added: Hartree–Fock in quadruple zeta, MP2's correlation extrapolated from triple and quadruple zeta (both by PySCF), and Psi4's DLPNO-CCSD(T) less its local MP2 in triple zeta, with its normal cut-offs, but for a tight one on pairs and looser ones on triples. The bases are jun-cc-pV(n+d)Z for H, B to F and Al to Cl, cc-pwCVnZ for the d block, and aug-cc-pwCVnZ less its highest diffuse shell for the heavier p block, with core potentials from Cu on. The d block's outer cores and the heavier p block's d shells are correlated, and other cores are frozen. On 14 small reactions of ours, the local approximation was 0.014 eV (0.6% of their mean size) from canonical CCSD(T) on average, and at most 0.04 eV (3%), and bound every complex a little too weakly.", "charges_and_bond_orders": "Charges, Wiberg's bond orders (both in intrinsic atomic orbitals) and frontier levels are ωB97M-V's in SMD. Atoms are numbered by their lines in that point's own structure, and angles are in degrees.", "free_energies": "A free energy adds to each method's energy the zero-point and thermal terms of a rigid rotor and harmonic oscillator, with Grimme's free-rotor entropy for soft modes, at 1 mol/L. Each state is the lowest arrangement that was found for it, with no symmetry number or entropy of conformers, so values are for one bond. Changes of conformer and of hydrogen bonds, the moves of protons away from an intermediate's centre or within the reactants' and products' complexes, and a metal's uptake of water are all taken to be fast.", "barriers_and_rates": "The barrier is the largest rise in free energy along the path, from the separate reactants, their complex, or any intermediate that is reached before that rise's top. B3LYP-D4, with estimated thermal terms, judges which minima off the path are so reached. But where such a minimum seemed deep enough to raise the barrier, and its way in lay within about 30 kJ/mol of that top, ωB97M-V at 25 °C settles it for all methods. Every method's barrier is along the path that is lowest by ωB97M-V, which needn't be its own lowest. Rates are Eyring's, with no tunnelling or recrossing. The continuum is that of pure water at 25 °C at every temperature, which is a rough stand-in for a hot or concentrated bath, and its own entropy is counted in the energy. Bringing molecules together costs a gas's entropy here, so a barrier from the separate reactants probably grows too fast with temperature, by roughly 15 kJ/mol in 100 K, and these rates give no reliable activation energy."}, "known_errors": "These calculations missed their check against measurements, in every method. On 31 measured rates of molecules in water, ωB97M-V's barriers are 13 kJ/mol (17%) off on average, which is over a hundredfold in rate. It orders 49 of 53 clearly different pairs of molecules' rates rightly, but its differences are about as far off as the measured ones are large. Against 19 etch rates of Si, Ge and their compounds, each taken as one site's barrier, it's 27 kJ/mol (30%) off, and orders only 16 of 21 clear pairs rightly, so it doesn't predict selectivities. Its 22 activation energies are 30 kJ/mol (51%) too low on average. No molecule tested an oxidation, fluoride's attack on Si, or any bond of Si or Ge but Si–O, and nothing tested HfO₂, ZrO₂, a low-k film or any III–V compound but AlN. For metals, ωB97M-V's barriers are 15 kJ/mol (29%) too low on average for eight exchanges on dissolved Al and Ga. Against nine etch rates of metals' oxides they are 44 (54%) too low, and order only 8 of 14 clear pairs rightly. In our own tests, three new searches in place of the one, with an earlier and less thorough way of following them up, moved 102 barriers by 4 kJ/mol (6%) on average, 13 of them by over 10, and by at most 26. Converging and vibrating the structures again in a triple-zeta basis on every atom moved 21 smaller cases' barriers by 1.2 kJ/mol (1.4%) on average, and by at most 4. The forces leave out the grid's response. Adding it, on a finer grid, moved 34 structures' free energies by 0.3 kJ/mol on average (0.4% of a typical barrier), and by at most 3.", "separate_reactants": {"about": "The zero of every level is the cluster alone at 1 mol/L, and the etchant together with its waters at 13.8 mol/L, which is pure water's 55.3 shared among such clusters, each in the continuum. Its metal has taken up no more water there, so the other levels include any that it then binds.", "cluster": {"centre": "Ta6", "centre's_charge": 1.95, "centre's_neighbours": [{"atoms": "Ta6–N5", "group": "NH(Ta), which leaves", "length_ang": 2.019, "bond_order": 0.9, "charge": -1.04, "hydrogen_bonds_accepted": 0}, {"atoms": "Ta6–O7", "group": "O", "length_ang": 1.756, "bond_order": 1.75, "charge": -0.79, "hydrogen_bonds_accepted": 0, "angle_from_the_leaving_atom": 105}, {"atoms": "Ta6–O8", "group": "OH", "length_ang": 1.929, "bond_order": 0.9, "charge": -0.82, "hydrogen_bonds_accepted": 0, "angle_from_the_leaving_atom": 110}, {"atoms": "Ta6–O9", "group": "OH", "length_ang": 1.929, "bond_order": 0.9, "charge": -0.82, "hydrogen_bonds_accepted": 0, "angle_from_the_leaving_atom": 110}], "highest_filled_eV": -10.154, "lowest_empty_eV": 0.555, "imaginary_modes_counted_as_real_per_cm": ["8i"]}, "etchant_with_its_waters": {"molecules": "4 H₂O", "highest_filled_eV": -11.552}}, "mechanism": "hydrolysis, in which the metal's uptake of water isn't counted as a step of its own", "lowest_path_found": [{"point": "the reactants' complex", "molecules": "Ta₂H₁₃NO₁₀", "free_energy_at_25_C_kJ_per_mol": {"ωB97M-V": -122.7, "PBE0-D3(BJ)": -96.5, "r²SCAN-D4": -120.2, "LC-ωPBE-D3(BJ)": -129.6, "ωB97M-V in C-PCM": -157.1}, "energy_without_thermal_terms_by_ωB97M-V_kJ_per_mol": -190.4, "centre": "Ta6", "centre's_charge": 1.97, "centre's_neighbours": [{"atoms": "Ta6–N5", "group": "NH₂(Ta), which leaves", "length_ang": 2.248, "bond_order": 0.47, "charge": -0.96, "hydrogen_bonds_accepted": 0}, {"atoms": "Ta6–O7", "group": "OH", "length_ang": 1.951, "bond_order": 0.86, "charge": -0.83, "hydrogen_bonds_accepted": 0, "angle_from_the_leaving_atom": 83}, {"atoms": "Ta6–O8", "group": "OH", "length_ang": 1.946, "bond_order": 0.89, "charge": -0.81, "hydrogen_bonds_accepted": 0, "angle_from_the_leaving_atom": 166}, {"atoms": "Ta6–O9", "group": "OH", "length_ang": 1.926, "bond_order": 0.95, "charge": -0.79, "hydrogen_bonds_accepted": 0, "angle_from_the_leaving_atom": 97}, {"atoms": "Ta6–O11", "group": "OH₂", "length_ang": 2.255, "bond_order": 0.32, "charge": -0.73, "hydrogen_bonds_accepted": 0, "angle_from_the_leaving_atom": 85}, {"atoms": "Ta6–O13", "group": "OH", "length_ang": 1.923, "bond_order": 0.96, "charge": -0.81, "hydrogen_bonds_accepted": 0, "angle_from_the_leaving_atom": 80}]}, {"point": "saddle 1", "what": "Between the two ends of its descents, Ta6–N5 breaks.", "unstable_mode_per_cm": "56i", "that_mode_mostly_changes": ["N5–Ta6"], "free_energy_at_25_C_kJ_per_mol": {"ωB97M-V": -78.7, "PBE0-D3(BJ)": -56.7, "r²SCAN-D4": -75.5, "LC-ωPBE-D3(BJ)": -81.1, "ωB97M-V in C-PCM": -101.0}, "energy_without_thermal_terms_by_ωB97M-V_kJ_per_mol": -138.0, "centre": "Ta6", "centre's_charge": 1.95, "centre's_neighbours": [{"atoms": "Ta6–N5", "group": "NH₂(Ta), which leaves", "length_ang": 3.517, "bond_order": 0, "charge": -0.92, "hydrogen_bonds_accepted": 0}, {"atoms": "Ta6–O7", "group": "OH", "length_ang": 1.956, "bond_order": 0.84, "charge": -0.84, "hydrogen_bonds_accepted": 0, "angle_from_the_leaving_atom": 70}, {"atoms": "Ta6–O8", "group": "OH", "length_ang": 1.948, "bond_order": 0.86, "charge": -0.84, "hydrogen_bonds_accepted": 0, "angle_from_the_leaving_atom": 76}, {"atoms": "Ta6–O9", "group": "O", "length_ang": 1.761, "bond_order": 1.73, "charge": -0.8, "hydrogen_bonds_accepted": 0, "angle_from_the_leaving_atom": 177}, {"atoms": "Ta6–O11", "group": "OH", "length_ang": 2.015, "bond_order": 0.66, "charge": -0.85, "hydrogen_bonds_accepted": 1, "angle_from_the_leaving_atom": 73}, {"atoms": "Ta6–O13", "group": "OH₂", "length_ang": 2.213, "bond_order": 0.36, "charge": -0.73, "hydrogen_bonds_accepted": 0, "angle_from_the_leaving_atom": 85}]}, {"point": "the products' complex", "molecules": "TaH₉NO₅⁺ + TaH₄O₅⁻", "free_energy_at_25_C_kJ_per_mol": {"ωB97M-V": -162.7, "PBE0-D3(BJ)": -144.2, "r²SCAN-D4": -168.0, "LC-ωPBE-D3(BJ)": -171.0, "ωB97M-V in C-PCM": -198.9}, "energy_without_thermal_terms_by_ωB97M-V_kJ_per_mol": -224.5, "centre": "Ta6", "centre's_charge": 1.97, "centre's_neighbours": [{"atoms": "Ta6–N5", "group": "NH₃(Ta), which leaves", "length_ang": 6.152, "bond_order": 0, "charge": -0.8, "hydrogen_bonds_accepted": 0}, {"atoms": "Ta6–O8", "group": "OH", "length_ang": 2.045, "bond_order": 0.61, "charge": -0.86, "hydrogen_bonds_accepted": 1}, {"atoms": "Ta6–O9", "group": "OH", "length_ang": 2.009, "bond_order": 0.7, "charge": -0.84, "hydrogen_bonds_accepted": 1}, {"atoms": "Ta6–O10", "group": "OH", "length_ang": 1.992, "bond_order": 0.75, "charge": -0.89, "hydrogen_bonds_accepted": 0}, {"atoms": "Ta6–O11", "group": "O", "length_ang": 1.786, "bond_order": 1.55, "charge": -0.83, "hydrogen_bonds_accepted": 1}, {"atoms": "Ta6–O13", "group": "OH", "length_ang": 1.968, "bond_order": 0.83, "charge": -0.85, "hydrogen_bonds_accepted": 0}]}], "barrier": {"at_25_C_kJ_per_mol": {"ωB97M-V": 44.0, "PBE0-D3(BJ)": 39.8, "r²SCAN-D4": 44.7, "LC-ωPBE-D3(BJ)": 48.5, "ωB97M-V in C-PCM": 56.0}, "range_over_the_methods_kJ_per_mol": 16.2, "that_range_as_percent_of_ωB97M-V's_barrier": 37, "by_ωB97M-V_it_runs": "from the reactants' complex to saddle 1", "its_parts_by_ωB97M-V_kJ_per_mol": {"energy_in_a_vacuum": 35.1, "the_continuum": 17.3, "zero_point_energy": -5.1, "thermal_enthalpy": 1.4, "minus_T_times_entropy": -4.6}, "the_same_rise_by_the_structures'_B3LYP-D4_kJ_per_mol": 32.9}, "rates": [{"celsius": 25, "barrier_by_ωB97M-V_kJ_per_mol": 44.0, "log10_of_the_rate_per_second_in_pure_water": {"ωB97M-V": 5.1, "PBE0-D3(BJ)": 5.8, "r²SCAN-D4": 5.0, "LC-ωPBE-D3(BJ)": 4.3, "ωB97M-V in C-PCM": 3.0}}, {"celsius": 80, "barrier_by_ωB97M-V_kJ_per_mol": 43.5, "log10_of_the_rate_per_second_in_pure_water": {"ωB97M-V": 6.4, "PBE0-D3(BJ)": 7.1, "r²SCAN-D4": 6.3, "LC-ωPBE-D3(BJ)": 5.8, "ωB97M-V in C-PCM": 4.7}}, {"celsius": 160, "barrier_by_ωB97M-V_kJ_per_mol": 43.0, "log10_of_the_rate_per_second_in_pure_water": {"ωB97M-V": 7.8, "PBE0-D3(BJ)": 8.3, "r²SCAN-D4": 7.7, "LC-ωPBE-D3(BJ)": 7.2, "ωB97M-V in C-PCM": 6.3}}], "net_reaction": {"about": "That bond's reaction with the neutral reagent, between separate molecules in the continuum with no explicit water, each at 1 mol/L but for water, which is pure. Against eight measured equilibria, ωB97M-V's net reactions are 28 kJ/mol (109%) too favourable for the four in which HF replaces a borate's OH, and 6 (47%) off on average for the rest.", "smiles": "O + [O]=[Ta]([OH])([OH])[NH][Ta](=[O])([OH])[OH] >> [NH2][Ta](=[O])([OH])[OH] + [O]=[Ta]([OH])([OH])[OH]", "free_energy_at_25_C_kJ_per_mol": {"ωB97M-V": -48.8, "PBE0-D3(BJ)": -45.0, "r²SCAN-D4": -49.1, "LC-ωPBE-D3(BJ)": -49.5, "CCSD(T)": -41.9, "ωB97M-V in C-PCM": -50.9}, "energy_without_thermal_terms_by_ωB97M-V_kJ_per_mol": -28.2}, "starts_in_the_search": 13081, "series": ["MO(OH)₂–NHMO(OH)₂, in which what changes is the element M", "TaO(OH)₂–NHTaO(OH)₂ with each etchant"], "structures_ang": {"the separate cluster": ["O 1.448 -1.079 -2.802", "Ta 0.127 -0.381 -1.878", "O -1.469 -1.450 -2.061", "O -0.241 1.424 -2.452", "N 0.719 -0.368 0.050", "Ta -0.038 0.330 1.787", "O -1.573 1.060 1.346", "O -0.296 -1.123 3.030", "O 1.159 1.637 2.548", "H -1.533 -2.271 -2.574", "H 0.242 1.897 -3.149", "H 1.640 -0.805 0.201", "H -1.157 -1.457 3.326", "H 0.972 2.585 2.629"], "the reactants' complex": ["O 0.430 -2.376 0.232", "Ta 0.420 -1.058 1.444", "O 2.129 -0.141 0.908", "O -1.430 -1.236 2.115", "N -0.453 0.542 0.129", "Ta -0.246 0.757 -2.099", "O -2.183 0.530 -2.052", "O -0.049 0.469 -4.014", "O -0.269 2.682 -2.144", "O 0.357 0.811 2.998", "O -0.223 -1.498 -2.102", "O 1.255 -1.988 2.977", "O 1.608 0.598 -1.618", "H 2.462 0.642 1.371", "H -0.015 1.408 0.462", "H -1.440 0.643 0.374", "H -0.170 0.659 3.800", "H -2.793 0.175 -1.391", "H -1.902 -0.537 2.591", "H 0.055 -0.373 -4.480", "H -1.054 -1.910 -2.386", "H 1.212 1.148 3.312", "H 0.031 -1.930 -1.221", "H 1.399 -1.540 3.824", "H 1.946 0.329 -0.723", "H -1.077 3.193 -2.308"], "saddle 1": ["O 1.357 2.660 -1.573", "Ta 0.914 0.959 -1.402", "O 2.322 0.028 -2.460", "O 0.217 -1.271 -1.170", "N 1.603 0.684 0.455", "Ta -0.984 -0.542 2.497", "O -1.013 1.413 2.484", "O 0.619 -0.752 3.584", "O -2.275 -1.078 3.569", "O -0.089 0.750 -3.488", "O -0.427 -2.045 1.276", "O -1.087 1.188 -1.020", "O -2.259 -0.238 0.713", "H 2.809 0.529 -3.130", "H 1.708 -0.232 0.890", "H 2.034 1.399 1.038", "H -1.052 0.620 -3.479", "H -0.500 1.879 1.803", "H 0.812 -1.927 -1.562", "H 0.618 -1.213 4.436", "H 0.208 -2.676 1.648", "H 0.278 0.082 -4.090", "H -0.027 -1.612 -0.258", "H -1.417 2.098 -1.018", "H -1.817 0.349 -0.014", "H -2.550 -1.052 0.272"], "the products' complex": ["O 2.354 -2.402 -0.367", "Ta 0.856 -1.392 -1.080", "O 1.502 0.041 0.502", "O 0.606 -2.444 -2.674", "N 2.531 -0.231 -2.217", "Ta -2.224 1.052 1.470", "O -0.457 -2.131 0.106", "O -0.248 1.233 1.966", "O -1.588 1.883 -0.246", "O -3.890 2.133 1.314", "O -2.526 -0.616 0.908", "O -0.209 0.094 -1.606", "O -2.591 0.904 3.398", "H 0.796 0.528 1.061", "H 2.170 0.227 -3.059", "H 2.939 0.507 -1.637", "H -0.044 1.017 2.888", "H -1.255 -1.613 0.406", "H -4.103 2.498 0.443", "H 2.164 -0.291 1.128", "H 3.304 -0.832 -2.514", "H 1.128 -3.224 -2.916", "H -1.257 2.793 -0.260", "H -0.675 0.839 -1.131", "H 3.178 -2.209 0.102", "H -2.461 1.636 4.018"]}, "run_times": ["search by a learned potential (OrbMol-v2) plus a model of solvation (26 atoms): 617 s on 32 vCPUs (AMD EPYC).", "convergence of saddles, with the descents to their ends, by B3LYP-D4 in C-PCM water, in PySCF, 2 runs (26 atoms): 749 to 861 s each on 16 vCPUs (AMD EPYC).", "relaxation of the lowest candidates by B3LYP-D4 in C-PCM water, in PySCF, 4 runs (26 atoms): 353 to 561 s each on 16 vCPUs (AMD EPYC, Intel Xeon).", "search by a learned potential (OrbMol-v2) plus a model of solvation, 7 runs (9 to 26 atoms): 14 to 797 s each on 16 vCPUs (AMD EPYC).", "vibrations by B3LYP-D4 in C-PCM water, in PySCF, 3 runs (26 atoms): 574 to 765 s each on 32 vCPUs (AMD EPYC).", "def2-TZVPD single points in PySCF, in four functionals in SMD water, and in ωB97M-V also in C-PCM and a vacuum, 6 runs (26 atoms): 705 to 905 s each on 8 vCPUs (AMD EPYC).", "relaxation of the lowest candidates by B3LYP-D4 in C-PCM water, in PySCF (14 atoms): 260 s on 8 vCPUs (AMD EPYC).", "vibrations by B3LYP-D4 in C-PCM water, in PySCF (14 atoms): 252 s on 16 vCPUs (AMD EPYC).", "relaxation of the lowest candidates by B3LYP-D4 in C-PCM water, in PySCF, 5 runs (3 to 12 atoms): 17 to 133 s each on 4 vCPUs (AMD EPYC).", "vibrations by B3LYP-D4 in C-PCM water, in PySCF, 5 runs (3 to 12 atoms): 7 to 235 s each on 4 vCPUs (AMD EPYC, Intel Xeon).", "search by a learned potential (OrbMol-v2) plus a model of solvation, 3 runs (3 to 9 atoms): 10 to 246 s each on 4 vCPUs (AMD EPYC).", "def2-TZVPD single points in PySCF, in four functionals in SMD water, and in ωB97M-V also in C-PCM and a vacuum, 6 runs (3 to 14 atoms): 18 to 483 s each on 4 vCPUs (AMD EPYC)."]}